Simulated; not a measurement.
{"material": "Ni₂B on InGaP₂(001)", "family": "metallic compounds on III–V and II–VI semiconductors", "design": {"semiconductor": "InGaP2", "face": "(001)", "contact": "Ni2B"}, "name": "Ni₂B on InGaP₂(001)", "semiconductor": "InGaP2", "semiconductor_face": "(001)", "contact": "Ni2B", "contact_structure": "relaxed from COD 1511265", "contact_space_group": "I4/mcm", "spin": "none, so any magnetic order is left out", "terminating_element": null, "segregated_element": null, "method": "Periodic cells of alternating semiconductor and contact, each with two interfaces and its own orientation of the contact, which takes the strain. The learned potential PET-MAD chose each cell's endings and arrangement. Our DFT code then relaxed all but the semiconductor's middle in r²SCAN (PAW, 480 eV). A barrier joins r²SCAN's Fermi level to the bulk's HSE06 band edges through the electrostatic potential in that middle, with spin–orbit coupling in the valence edge. It and the interface energy are means of the cell's two interfaces. The interface energy is against the bulk semiconductor and the strained contact, whose strain energy is the learned potential's, at the chemical potentials given, which are in the middle of any range that is left free, and against the pure element for any added atoms. That with no reservoir has each cell at the potentials that favour it least, of those that the two crystals allow with the difference between the two mixed elements held as given. A relaxation has settled once its forces are under 0.12 eV/Å and the next step promises under 0.03 eV, or once they are under 0.35 eV/Å and two steps have gained under 0.03 eV.", "check_against_measurements": {"summary": "This method failed its comparison with measurements on such contacts. Against 47 published barriers of cleanly laid contacts on III–V crystals, nearly all pure metals and two on an antimony-covered face, it was 0.30 eV off (root mean square), and 0.19 eV too low on average. The difference between two contacts on one crystal was 0.22 eV off, which is worse than the 0.17 eV of predicting none, though the difference between two semiconductors under one metal did beat that. These compounds, the ordered alloys and interface energies are unchecked. So these values are this method's, and aren't known to be a real contact's.", "properties": {}}, "notes": ["every interface is clean and at 0 K; the search lets the outer 3 to 4 Å of each crystal mix, which for a reactive metal can take up most or all of the contact, as that may be only 11 Å thick", "the search is short and can miss the lowest arrangement, and the barriers have no image lowering or band bending", "the k-mesh is shifted to leave out the zone's centre, so states at a band's very edge aren't sampled; a negative barrier means that the Fermi level lies in the band, and its size is rough", "VASP supplied the band edges' small steps from the k-mesh to the true extrema, and the spin–orbit shift", "the two mixed elements' chemical potentials differ as the energies of formation of InP and GaP do, or as nearly as the contact allows", "InGaP₂ is an ordered crystal, which stands for the alloy with equal parts"], "caution": "Some of these results are doubtful; see the notes after them.", "electron_barrier_eV": 0.87, "hole_barrier_eV": 0.86, "hse06_band_gap_eV": 1.73, "interface_energy_J_per_m2": 0.85, "interface_energy_with_no_reservoir_J_per_m2": 1.35, "values_are": "means over the cells", "cells_without_a_result": 0, "barrier_standard_error_eV": 0.08, "barrier_standard_error_is": "from the 0.14 eV by which such a contact's cells usually scatter", "chemical_potentials_against_the_elements_eV": {"In": -0.35, "Ga": -0.64, "P": -0.35, "Ni": -0.22, "B": -0.43}, "cells": [{"contact_face": "(101)", "contact_strains_percent": [4.0, -3.6], "area_angstrom2": 96.1, "formula": "B39Ga24In24Ni95P55", "electron_barrier_eV": 0.83, "hole_barrier_eV": 0.9, "interface_energy_J_per_m2": 0.77, "rough_electron_barriers_at_the_semiconductors_upper_and_lower_faces_from_the_field_in_its_middle_eV": [0.75, 0.91], "k_mesh": [4, 2, 1], "largest_force_eV_per_angstrom": 0.065, "relaxation_settled": true, "thickest_mixed_layer_angstrom": 0.2, "contact_atoms": 134, "contact_atoms_over_3.6_angstrom_from_the_semiconductors": 76, "structure_from_the_learned_potential": {"lattice_angstrom": [[8.004, 0.0, 0.0], [0.0, 12.006, 0.0], [-3.871, 1.144, 36.302]], "species": ["Ni", "Ni", "Ni", "Ni", "Ni", "Ni", "Ni", "Ni", "Ni", "Ni", "Ni", "Ni", "B", "B", "B", "B", "B", "B", "Ni", "Ni", "Ni", "Ni", "Ni", "Ni", "Ni", "Ni", "Ni", "Ni", "B", "Ni", "Ni", "B", "Ni", "P", "P", "Ni", "Ni", "Ni", "P", "Ni", "Ni", "P", "P", "P", "In", "In", "In", "In", "In", "In", "P", "P", "P", "P", "P", "P", "Ga", "Ga", "Ga", "Ga", "Ga", "Ga", "P", "P", "P", "P", "P", "P", "In", "In", "In", "In", "In", "In", "P", "P", "P", "P", "P", "P", "Ga", "Ga", "Ga", "Ga", "Ga", "Ga", "P", "P", "P", "P", "P", "P", "In", "In", "In", "In", "In", "In", "P", "P", "P", "P", "P", "P", "Ga", "Ga", "Ga", "Ga", "Ga", "Ga", "P", "P", "P", "P", "P", "P", "In", "In", "In", "In", "In", "In", "P", "P", "P", "P", "P", "P", "Ga", "Ga", "Ga", "Ga", "Ga", "Ga", "P", "P", "P", "P", "Ni", "Ni", "P", "P", "P", "Ni", "Ni", "Ni", "B", "Ni", "Ni", "Ni", "Ni", "Ni", "Ni", "Ni", "Ni", "Ni", "Ni", "Ni", "Ni", "B", "B", "B", "B", "B", "B", "Ni", "Ni", "Ni", "Ni", "Ni", "Ni", "Ni", "Ni", "Ni", "Ni", "Ni", "Ni", "B", "B", "B", "B", "B", "B", "Ni", "Ni", "Ni", "Ni", "Ni", "Ni", "Ni", "Ni", "Ni", "Ni", "Ni", "Ni", "B", "B", "B", "B", "B", "B", "Ni", "Ni", "Ni", "Ni", "Ni", "Ni", "Ni", "Ni", "Ni", "Ni", "Ni", "Ni", "B", "B", "B", "B", "B", "B", "Ni", "Ni", "Ni", "Ni", "Ni", "Ni", "Ni", "Ni", "Ni", "Ni", "Ni", "Ni", "B", "B", "B", "B", "B", "B"], "cartesian_positions_angstrom": [[1.14, 6.056, -15.452], [3.801, 2.041, -15.423], [7.782, 2.046, -15.417], [5.187, 6.054, -15.438], [2.493, 10.07, -15.431], [6.479, 10.069, -15.417], [3.121, 5.478, -14.375], [0.459, 9.537, -14.336], [4.452, 9.501, -14.306], [1.745, 1.467, -14.266], [7.143, 5.499, -14.256], [5.747, 1.453, -14.222], [6.956, 3.414, -14.133], [1.568, 11.374, -14.102], [5.572, 11.368, -14.094], [4.245, 7.289, -14.1], [2.947, 3.362, -14.096], [0.24, 7.305, -14.1], [2.254, 7.846, -13.853], [6.297, 7.814, -13.833], [0.966, 3.88, -13.805], [3.562, 11.846, -13.788], [7.564, 11.879, -13.779], [4.967, 3.869, -13.77], [7.752, 2.034, -12.748], [3.645, 1.981, -12.731], [5.119, 6.016, -12.622], [1.151, 6.025, -12.619], [3.187, 6.408, -12.585], [2.296, 9.846, -12.418], [6.299, 9.831, -12.413], [1.744, 2.4, -12.407], [0.234, 8.289, -12.256], [0.28, 10.584, -12.25], [4.283, 10.558, -12.236], [2.956, 4.342, -12.241], [4.211, 8.254, -12.201], [6.865, 4.266, -12.126], [5.64, 2.466, -12.114], [1.655, 0.296, -12.086], [5.658, 0.23, -12.029], [6.26, 7.685, -11.567], [0.898, 3.99, -11.468], [2.169, 7.758, -11.397], [5.973, 5.545, -10.046], [2.014, 1.702, -9.932], [2.066, 10.678, -9.888], [6.077, 10.606, -9.86], [6.013, 1.566, -9.691], [1.953, 5.808, -9.71], [4.048, 10.066, -8.399], [0.069, 10.071, -8.388], [4.072, 5.931, -8.355], [3.958, 2.018, -8.302], [0.053, 2.016, -8.295], [7.874, 5.985, -8.324], [0.03, 0.011, -6.985], [-0.016, 4.02, -6.998], [-0.003, 8.034, -7.077], [4.009, 12.007, -6.988], [3.997, 3.998, -6.983], [4.019, 8.019, -7.103], [6.019, 0.002, -5.708], [5.997, 3.994, -5.697], [6.003, 8.019, -5.752], [2.018, 12.001, -5.693], [1.99, 4.005, -5.704], [2.013, 8.002, -5.768], [6.003, 10.005, -4.164], [6.003, 2.001, -4.164], [6.003, 6.003, -4.164], [2.001, 10.005, -4.164], [2.001, 2.001, -4.164], [2.001, 6.003, -4.164], [8.004, 10.005, -2.616], [0.0, 2.001, -2.616], [0.0, 6.003, -2.616], [4.002, 10.005, -2.616], [4.002, 2.001, -2.616], [4.002, 6.003, -2.616], [0.0, 0.0, -1.308], [0.0, 4.002, -1.308], [0.0, 8.004, -1.308], [4.002, 12.006, -1.308], [4.002, 4.002, -1.308], [4.002, 8.004, -1.308], [6.003, 0.0, 0.0], [6.003, 4.002, 0.0], [6.003, 8.004, 0.0], [2.001, 12.006, 0.0], [2.001, 4.002, 0.0], [2.001, 8.004, 0.0], [6.003, 10.005, 1.549], [6.003, 2.001, 1.549], [6.003, 6.003, 1.549], [2.001, 10.005, 1.549], [2.001, 2.001, 1.549], [2.001, 6.003, 1.549], [8.004, 10.005, 3.098], [0.0, 2.001, 3.098], [0.0, 6.003, 3.098], [4.002, 10.005, 3.098], [4.002, 2.001, 3.098], [4.002, 6.003, 3.098], [0.0, 0.0, 4.406], [0.0, 4.002, 4.406], [0.0, 8.004, 4.406], [4.002, 12.006, 4.406], [4.002, 4.002, 4.406], [4.002, 8.004, 4.406], [6.011, -0.002, 5.73], [6.003, 3.954, 5.729], [5.999, 8.035, 5.713], [2.007, 12.006, 5.716], [2.001, 3.951, 5.698], [1.995, 8.035, 5.705], [1.946, 5.987, 7.147], [5.96, 6.003, 7.183], [2.029, 10.029, 7.284], [6.047, 10.023, 7.305], [2.022, 1.976, 7.299], [5.997, 1.963, 7.336], [3.927, 5.993, 8.707], [7.966, 6.006, 8.726], [4.036, 10.046, 8.844], [0.05, 10.046, 8.879], [0.03, 1.908, 8.877], [3.992, 1.899, 8.909], [3.998, 7.989, 9.953], [7.922, 4.003, 9.963], [3.864, 4.008, 9.977], [0.251, 7.992, 10.035], [0.271, 11.93, 10.437], [3.926, 11.874, 10.495], [6.466, 7.712, 11.544], [2.183, 7.997, 11.581], [1.424, 4.524, 11.726], [5.408, 4.42, 11.74], [5.853, 11.924, 12.149], [1.924, 11.796, 12.167], [7.255, 1.573, 12.23], [5.843, 9.801, 12.255], [3.229, 1.572, 12.308], [4.432, 7.898, 12.286], [7.372, 3.798, 12.319], [3.329, 3.79, 12.337], [1.873, 9.768, 12.482], [2.417, 6.141, 12.785], [5.235, 2.212, 12.834], [7.936, 10.198, 12.837], [6.317, 6.054, 12.862], [1.228, 2.183, 12.882], [3.805, 10.223, 12.903], [6.568, 8.328, 13.807], [2.509, 8.306, 13.885], [7.921, 0.318, 13.929], [3.939, 0.333, 13.956], [1.23, 4.366, 13.972], [5.201, 4.307, 14.016], [7.292, 4.84, 14.261], [3.279, 4.855, 14.273], [5.946, 0.815, 14.281], [1.932, 0.792, 14.285], [0.566, 8.845, 14.252], [4.532, 8.785, 14.26], [0.394, 6.764, 14.326], [1.782, 10.706, 14.393], [5.793, 10.726, 14.409], [4.369, 6.692, 14.444], [7.108, 2.692, 14.478], [3.102, 2.702, 14.501], [6.393, 6.138, 15.533], [2.326, 6.126, 15.556], [3.74, 10.144, 15.56], [7.739, 10.156, 15.558], [5.064, 2.12, 15.6], [1.056, 2.114, 15.598], [4.886, 11.991, 15.791], [6.195, 3.988, 15.783], [7.543, 7.987, 15.693], [0.881, 11.99, 15.778], [2.186, 3.994, 15.785], [3.515, 7.987, 15.744], [6.895, 0.461, 16.115], [0.201, 4.458, 16.121], [1.544, 8.472, 16.075], [2.887, 0.454, 16.118], [4.192, 4.466, 16.146], [5.566, 8.469, 16.038], [7.022, 2.601, 17.163], [0.356, 6.612, 17.131], [1.698, 10.601, 17.139], [3.02, 2.597, 17.163], [4.365, 6.621, 17.123], [5.703, 10.598, 17.135], [7.719, 11.069, 17.461], [1.04, 3.068, 17.471], [2.375, 7.083, 17.434], [3.716, 11.072, 17.459], [5.04, 3.075, 17.477], [6.383, 7.085, 17.43], [0.843, 0.932, 17.673], [2.177, 4.947, 17.665], [3.518, 8.945, 17.637], [4.843, 0.934, 17.672], [6.182, 4.956, 17.648], [7.517, 8.937, 17.622], [6.812, 0.375, 18.784], [0.142, 4.376, 18.788], [1.484, 8.389, 18.772], [2.811, 0.376, 18.794], [4.153, 4.388, 18.8], [5.492, 8.392, 18.766], [6.63, 10.241, 18.981], [7.939, 2.24, 19.001], [1.282, 6.252, 18.982], [2.624, 10.249, 18.985], [3.938, 2.249, 19.001], [5.285, 6.254, 18.974], [0.643, 10.723, 19.306], [1.954, 2.711, 19.324], [3.305, 6.724, 19.286], [4.645, 10.731, 19.3], [5.956, 2.713, 19.324], [7.31, 6.72, 19.293], [0.764, 0.853, 20.359], [2.12, 4.86, 20.346], [3.465, 8.87, 20.33], [4.763, 0.86, 20.357], [6.125, 4.863, 20.344], [7.475, 8.862, 20.332], [1.472, 9.334, 20.671], [2.764, 1.33, 20.678], [4.124, 5.355, 20.685], [5.473, 9.348, 20.641], [6.775, 1.326, 20.661], [0.152, 5.309, 20.656]]}, "structure_relaxed_in_r2scan": {"lattice_angstrom": [[8.004, 0.0, 0.0], [0.0, 12.006, 0.0], [-3.85, 1.175, 36.302]], "species": ["Ni", "Ni", "Ni", "Ni", "Ni", "Ni", "Ni", "Ni", "Ni", "Ni", "Ni", "Ni", "B", "B", "B", "B", "B", "B", "Ni", "Ni", "Ni", "Ni", "Ni", "Ni", "Ni", "Ni", "Ni", "Ni", "B", "Ni", "Ni", "B", "Ni", "P", "P", "Ni", "Ni", "Ni", "P", "Ni", "Ni", "P", "P", "P", "In", "In", "In", "In", "In", "In", "P", "P", "P", "P", "P", "P", "Ga", "Ga", "Ga", "Ga", "Ga", "Ga", "P", "P", "P", "P", "P", "P", "In", "In", "In", "In", "In", "In", "P", "P", "P", "P", "P", "P", "Ga", "Ga", "Ga", "Ga", "Ga", "Ga", "P", "P", "P", "P", "P", "P", "In", "In", "In", "In", "In", "In", "P", "P", "P", "P", "P", "P", "Ga", "Ga", "Ga", "Ga", "Ga", "Ga", "P", "P", "P", "P", "P", "P", "In", "In", "In", "In", "In", "In", "P", "P", "P", "P", "P", "P", "Ga", "Ga", "Ga", "Ga", "Ga", "Ga", "P", "P", "P", "P", "Ni", "Ni", "P", "P", "P", "Ni", "Ni", "Ni", "B", "Ni", "Ni", "Ni", "Ni", "Ni", "Ni", "Ni", "Ni", "Ni", "Ni", "Ni", "Ni", "B", "B", "B", "B", "B", "B", "Ni", "Ni", "Ni", "Ni", "Ni", "Ni", "Ni", "Ni", "Ni", "Ni", "Ni", "Ni", "B", "B", "B", "B", "B", "B", "Ni", "Ni", "Ni", "Ni", "Ni", "Ni", "Ni", "Ni", "Ni", "Ni", "Ni", "Ni", "B", "B", "B", "B", "B", "B", "Ni", "Ni", "Ni", "Ni", "Ni", "Ni", "Ni", "Ni", "Ni", "Ni", "Ni", "Ni", "B", "B", "B", "B", "B", "B", "Ni", "Ni", "Ni", "Ni", "Ni", "Ni", "Ni", "Ni", "Ni", "Ni", "Ni", "Ni", "B", "B", "B", "B", "B", "B"], "cartesian_positions_angstrom": [[1.132, 6.057, -15.453], [3.793, 2.043, -15.422], [7.782, 2.044, -15.427], [5.184, 6.055, -15.436], [2.491, 10.07, -15.433], [6.48, 10.077, -15.425], [3.11, 5.475, -14.38], [0.451, 9.538, -14.346], [4.449, 9.504, -14.326], [1.73, 1.462, -14.276], [7.142, 5.509, -14.251], [5.746, 1.472, -14.241], [6.946, 3.417, -14.16], [1.548, 11.38, -14.136], [5.551, 11.393, -14.136], [4.246, 7.312, -14.119], [2.936, 3.371, -14.112], [0.239, 7.324, -14.121], [2.252, 7.865, -13.844], [6.294, 7.852, -13.84], [0.951, 3.885, -13.806], [3.54, 11.854, -13.815], [7.549, 11.894, -13.813], [4.961, 3.87, -13.778], [7.733, 2.04, -12.76], [3.643, 1.978, -12.756], [5.118, 6.026, -12.64], [1.138, 6.045, -12.602], [3.182, 6.411, -12.603], [2.278, 9.824, -12.301], [6.28, 9.782, -12.259], [1.746, 2.392, -12.421], [0.225, 8.276, -12.263], [0.252, 10.577, -12.308], [4.276, 10.536, -12.307], [2.943, 4.352, -12.237], [4.211, 8.24, -12.208], [6.862, 4.257, -12.132], [5.624, 2.472, -12.111], [1.626, 0.281, -12.093], [5.644, 0.214, -12.059], [6.262, 7.648, -11.558], [0.893, 3.968, -11.469], [2.172, 7.764, -11.388], [6.036, 5.525, -10.038], [1.992, 1.687, -9.956], [2.059, 10.647, -9.879], [6.07, 10.595, -9.837], [5.992, 1.528, -9.702], [2.019, 5.757, -9.733], [4.042, 10.065, -8.377], [0.069, 10.062, -8.369], [4.112, 5.931, -8.363], [3.941, 2.022, -8.316], [0.034, 2.014, -8.313], [7.939, 5.977, -8.335], [0.023, 0.012, -6.994], [-0.001, 4.01, -7.006], [0.011, 8.02, -7.078], [3.998, 12.015, -6.995], [4.006, 3.995, -6.992], [4.023, 8.014, -7.096], [6.011, 0.007, -5.704], [6.006, 3.995, -5.697], [6.012, 8.013, -5.748], [2.01, 12.006, -5.684], [2.0, 4.002, -5.7], [2.02, 8.001, -5.756], [6.003, 10.005, -4.164], [6.003, 2.001, -4.164], [6.003, 6.003, -4.164], [2.001, 10.005, -4.164], [2.001, 2.001, -4.164], [2.001, 6.003, -4.164], [8.004, 10.005, -2.616], [0.0, 2.001, -2.616], [0.0, 6.003, -2.616], [4.002, 10.005, -2.616], [4.002, 2.001, -2.616], [4.002, 6.003, -2.616], [0.0, 0.0, -1.308], [0.0, 4.002, -1.308], [0.0, 8.004, -1.308], [4.002, 12.006, -1.308], [4.002, 4.002, -1.308], [4.002, 8.004, -1.308], [6.003, 0.0, 0.0], [6.003, 4.002, 0.0], [6.003, 8.004, 0.0], [2.001, 12.006, 0.0], [2.001, 4.002, 0.0], [2.001, 8.004, 0.0], [6.003, 10.005, 1.549], [6.003, 2.001, 1.549], [6.003, 6.003, 1.549], [2.001, 10.005, 1.549], [2.001, 2.001, 1.549], [2.001, 6.003, 1.549], [8.004, 10.005, 3.098], [0.0, 2.001, 3.098], [0.0, 6.003, 3.098], [4.002, 10.005, 3.098], [4.002, 2.001, 3.098], [4.002, 6.003, 3.098], [0.0, 0.0, 4.406], [0.0, 4.002, 4.406], [0.0, 8.004, 4.406], [4.002, 12.006, 4.406], [4.002, 4.002, 4.406], [4.002, 8.004, 4.406], [6.01, -0.002, 5.726], [6.003, 3.951, 5.732], [5.998, 8.035, 5.716], [2.008, 12.001, 5.715], [2.003, 3.947, 5.703], [1.995, 8.035, 5.706], [1.94, 5.985, 7.158], [5.952, 6.001, 7.198], [2.026, 10.023, 7.296], [6.044, 10.024, 7.311], [2.037, 1.966, 7.31], [6.006, 1.955, 7.346], [3.918, 5.97, 8.725], [7.964, 5.997, 8.737], [4.036, 10.027, 8.86], [0.046, 10.036, 8.884], [0.044, 1.89, 8.887], [4.006, 1.863, 8.93], [4.041, 7.963, 9.974], [7.937, 3.984, 9.961], [3.869, 3.971, 9.98], [0.248, 7.982, 10.047], [0.317, 11.906, 10.446], [3.929, 11.821, 10.539], [6.39, 7.712, 11.479], [2.173, 8.008, 11.602], [1.386, 4.554, 11.743], [5.375, 4.429, 11.756], [5.859, 11.899, 12.129], [1.952, 11.802, 12.149], [7.215, 1.574, 12.268], [5.882, 9.77, 12.26], [3.182, 1.603, 12.37], [4.394, 7.881, 12.316], [7.346, 3.803, 12.303], [3.302, 3.809, 12.329], [1.878, 9.774, 12.492], [2.421, 6.141, 12.793], [5.196, 2.206, 12.834], [7.948, 10.203, 12.855], [6.313, 6.059, 12.85], [1.179, 2.175, 12.898], [3.814, 10.223, 12.873], [6.582, 8.316, 13.814], [2.519, 8.312, 13.904], [7.917, 0.311, 13.957], [3.939, 0.32, 13.972], [1.219, 4.355, 13.975], [5.2, 4.301, 14.016], [7.274, 4.826, 14.27], [3.264, 4.841, 14.296], [5.944, 0.806, 14.275], [1.937, 0.791, 14.282], [0.564, 8.841, 14.271], [4.554, 8.792, 14.268], [0.389, 6.768, 14.308], [1.786, 10.713, 14.384], [5.788, 10.725, 14.397], [4.348, 6.686, 14.449], [7.095, 2.683, 14.475], [3.091, 2.695, 14.504], [6.39, 6.138, 15.522], [2.308, 6.122, 15.558], [3.728, 10.14, 15.553], [7.73, 10.156, 15.559], [5.053, 2.116, 15.592], [1.043, 2.11, 15.592], [4.874, 11.976, 15.81], [6.19, 3.989, 15.797], [7.53, 7.96, 15.726], [0.865, 11.981, 15.806], [2.182, 3.998, 15.8], [3.505, 7.971, 15.774], [6.884, 0.462, 16.13], [0.199, 4.46, 16.125], [1.53, 8.48, 16.075], [2.879, 0.458, 16.125], [4.194, 4.476, 16.146], [5.56, 8.479, 16.04], [7.021, 2.608, 17.16], [0.362, 6.608, 17.139], [1.701, 10.608, 17.136], [3.022, 2.606, 17.159], [4.37, 6.626, 17.124], [5.702, 10.598, 17.132], [7.726, 11.08, 17.45], [1.045, 3.087, 17.452], [2.386, 7.1, 17.422], [3.726, 11.084, 17.444], [5.043, 3.091, 17.461], [6.394, 7.105, 17.412], [0.849, 0.959, 17.675], [2.182, 4.966, 17.669], [3.518, 8.958, 17.635], [4.848, 0.954, 17.669], [6.188, 4.986, 17.648], [7.519, 8.949, 17.625], [6.813, 0.376, 18.776], [0.14, 4.385, 18.781], [1.48, 8.392, 18.759], [2.817, 0.382, 18.781], [4.159, 4.4, 18.794], [5.492, 8.398, 18.757], [6.628, 10.246, 18.992], [7.933, 2.256, 19.009], [1.274, 6.259, 18.998], [2.625, 10.257, 18.991], [3.937, 2.263, 19.002], [5.277, 6.261, 18.988], [0.647, 10.736, 19.296], [1.955, 2.74, 19.311], [3.302, 6.746, 19.28], [4.652, 10.746, 19.293], [5.961, 2.742, 19.313], [7.306, 6.74, 19.29], [0.779, 0.876, 20.328], [2.134, 4.879, 20.331], [3.473, 8.892, 20.315], [4.78, 0.883, 20.331], [6.134, 4.888, 20.341], [7.486, 8.878, 20.33], [1.499, 9.364, 20.643], [2.791, 1.377, 20.638], [4.143, 5.401, 20.669], [5.496, 9.375, 20.631], [6.802, 1.365, 20.627], [0.17, 5.349, 20.635]]}}, {"contact_face": "(310)", "contact_strains_percent": [1.8, -4.2], "area_angstrom2": 96.1, "formula": "B38Ga24In24Ni93P55", "electron_barrier_eV": 0.93, "hole_barrier_eV": 0.81, "interface_energy_J_per_m2": 0.98, "rough_electron_barriers_at_the_semiconductors_upper_and_lower_faces_from_the_field_in_its_middle_eV": [0.84, 1.01], "k_mesh": [4, 2, 1], "largest_force_eV_per_angstrom": 0.087, "relaxation_settled": true, "thickest_mixed_layer_angstrom": 2.0, "contact_atoms": 131, "contact_atoms_over_3.6_angstrom_from_the_semiconductors": 62, "structure_from_the_learned_potential": {"lattice_angstrom": [[-8.004, 0.0, 0.0], [-4.002, -12.006, 0.0], [2.937, 0.668, 35.653]], "species": ["Ni", "Ni", "Ni", "Ni", "Ni", "Ni", "Ni", "Ni", "Ni", "Ni", "Ni", "Ni", "B", "B", "B", "B", "B", "B", "Ni", "Ni", "Ni", "Ni", "Ni", "Ni", "Ni", "Ni", "Ni", "B", "Ni", "Ni", "Ni", "P", "P", "P", "Ni", "Ni", "Ni", "Ni", "P", "Ni", "P", "P", "In", "In", "In", "In", "In", "In", "P", "P", "P", "P", "P", "P", "Ga", "Ga", "Ga", "Ga", "Ga", "Ga", "P", "P", "P", "P", "P", "P", "In", "In", "In", "In", "In", "In", "P", "P", "P", "P", "P", "P", "Ga", "Ga", "Ga", "Ga", "Ga", "Ga", "P", "P", "P", "P", "P", "P", "In", "In", "In", "In", "In", "In", "P", "P", "P", "P", "P", "P", "Ga", "Ga", "Ga", "Ga", "Ga", "Ga", "P", "P", "P", "P", "P", "P", "In", "In", "In", "In", "In", "In", "P", "P", "P", "P", "P", "P", "Ga", "Ga", "Ga", "Ga", "Ga", "Ni", "Ga", "Ni", "P", "P", "P", "Ni", "Ni", "P", "P", "Ni", "P", "Ni", "Ni", "P", "Ni", "Ni", "Ni", "B", "Ni", "Ni", "Ni", "Ni", "Ni", "Ni", "B", "B", "B", "B", "B", "B", "Ni", "Ni", "Ni", "Ni", "Ni", "Ni", "Ni", "Ni", "Ni", "Ni", "Ni", "Ni", "B", "B", "B", "B", "B", "B", "Ni", "Ni", "Ni", "Ni", "Ni", "Ni", "Ni", "Ni", "Ni", "Ni", "Ni", "Ni", "B", "B", "B", "B", "B", "B", "Ni", "Ni", "Ni", "Ni", "Ni", "Ni", "Ni", "Ni", "Ni", "Ni", "Ni", "Ni", "B", "B", "B", "B", "B", "B", "Ni", "Ni", "Ni", "Ni", "Ni", "Ni", "Ni", "Ni", "Ni", "Ni", "Ni", "Ni", "B", "B", "B", "B", "B", "B"], "cartesian_positions_angstrom": [[-5.847, -1.472, -15.216], [-4.537, -5.452, -15.205], [-11.158, -9.481, -15.204], [-7.018, -6.164, -15.179], [-5.617, -10.169, -15.154], [-8.359, -2.157, -15.127], [-4.792, -3.326, -14.134], [-3.416, -7.314, -14.15], [-9.999, -11.361, -14.087], [-2.481, -2.509, -14.019], [-9.019, -6.717, -14.02], [-7.564, -10.911, -14.03], [-6.106, -4.882, -13.876], [-5.496, -6.671, -13.871], [-6.799, -2.715, -13.851], [-7.331, -0.905, -13.828], [-4.739, -8.876, -13.845], [-4.041, -10.644, -13.772], [-9.173, -9.074, -13.854], [-2.546, -4.91, -13.812], [-8.074, -4.292, -13.67], [-6.765, -8.308, -13.649], [-1.241, -0.23, -13.564], [-5.605, -1.448, -12.606], [-3.16, -9.257, -12.563], [-4.495, -5.253, -12.493], [-8.221, -2.137, -12.408], [-7.875, -9.59, -12.437], [-6.993, -6.141, -12.414], [-5.698, -10.102, -12.358], [-3.211, -0.824, -12.246], [-3.903, -2.939, -12.219], [-2.714, -6.632, -12.203], [-8.879, -11.353, -12.154], [-4.903, -7.609, -12.155], [-11.275, -11.685, -12.02], [-6.247, -3.712, -11.966], [-9.012, -7.911, -11.683], [-8.235, -4.378, -11.549], [-2.313, -4.195, -11.486], [-1.314, -0.129, -11.323], [-6.859, -8.239, -11.317], [-10.151, -9.77, -10.127], [-5.73, -5.69, -10.101], [-6.263, -1.934, -10.069], [-2.13, -2.244, -9.817], [-9.748, -6.131, -9.7], [-6.017, -10.116, -9.652], [-4.211, -1.975, -8.4], [-8.176, -10.052, -8.374], [-3.901, -5.994, -8.339], [-8.079, -2.002, -8.302], [-3.942, -9.972, -8.279], [-7.69, -5.994, -8.311], [-7.938, -8.032, -7.058], [-7.951, -4.01, -7.006], [-3.976, -7.976, -6.989], [-4.0, -3.963, -7.05], [-8.107, -12.02, -7.044], [-0.049, -0.004, -7.004], [-9.951, -7.991, -5.729], [-1.987, -3.996, -5.738], [-5.975, -8.016, -5.706], [-5.964, -4.001, -5.7], [-10.062, -12.013, -5.696], [-6.074, -12.003, -5.736], [-10.005, -10.005, -4.164], [-2.001, -6.003, -4.164], [-6.003, -10.005, -4.164], [-6.003, -6.003, -4.164], [-6.003, -2.001, -4.164], [-2.001, -2.001, -4.164], [-8.004, -10.005, -2.616], [-8.004, -6.003, -2.616], [-4.002, -10.005, -2.616], [-4.002, -6.003, -2.616], [-4.002, -2.001, -2.616], [-8.004, -2.001, -2.616], [-8.004, -8.004, -1.308], [-8.004, -4.002, -1.308], [-4.002, -8.004, -1.308], [-4.002, -4.002, -1.308], [-8.004, -12.006, -1.308], [0.0, 0.0, -1.308], [-10.005, -8.004, 0.0], [-2.001, -4.002, 0.0], [-6.003, -8.004, 0.0], [-6.003, -4.002, 0.0], [-10.005, -12.006, 0.0], [-6.003, -12.006, 0.0], [-10.005, -10.005, 1.549], [-2.001, -6.003, 1.549], [-6.003, -10.005, 1.549], [-6.003, -6.003, 1.549], [-6.003, -2.001, 1.549], [-2.001, -2.001, 1.549], [-8.004, -10.005, 3.098], [-8.004, -6.003, 3.098], [-4.002, -10.005, 3.098], [-4.002, -6.003, 3.098], [-4.002, -2.001, 3.098], [-8.004, -2.001, 3.098], [-8.004, -8.004, 4.406], [-8.004, -4.002, 4.406], [-4.002, -8.004, 4.406], [-4.002, -4.002, 4.406], [-8.004, -12.006, 4.406], [0.0, 0.0, 4.406], [-10.03, -8.034, 5.694], [-1.998, -3.931, 5.712], [-5.985, -8.047, 5.701], [-5.974, -4.103, 5.704], [-10.017, -11.972, 5.742], [-6.018, -11.986, 5.75], [-9.955, -5.985, 7.138], [-5.948, -2.063, 7.144], [-5.817, -6.104, 7.296], [-2.029, -1.946, 7.339], [-6.067, -9.997, 7.327], [-10.165, -9.973, 7.343], [-7.94, -6.17, 8.614], [-7.886, -2.088, 8.794], [-8.132, -9.863, 8.866], [-3.786, -5.912, 8.859], [-4.107, -1.902, 8.936], [-4.187, -9.795, 9.016], [-7.906, -4.186, 9.819], [-11.63, -11.923, 9.923], [-3.68, -3.897, 10.186], [-8.268, -7.897, 10.278], [-8.433, -11.711, 10.258], [-6.053, -1.541, 10.353], [-3.087, -7.505, 10.57], [-5.375, -10.744, 10.978], [-6.21, -4.746, 11.398], [-9.568, -4.615, 11.41], [-2.145, -0.704, 11.577], [-6.66, -6.984, 11.842], [-9.876, -9.047, 12.052], [-6.299, -9.097, 12.087], [-4.57, -6.376, 12.132], [-4.263, -1.406, 12.14], [-3.635, -10.312, 12.172], [-9.9, -11.644, 12.255], [-9.175, -6.692, 12.347], [-6.927, -1.752, 12.354], [-7.504, -10.902, 12.412], [-4.431, -3.957, 12.407], [-2.258, -2.818, 12.458], [-7.599, -5.41, 12.631], [-7.901, -8.626, 13.525], [-6.608, -3.935, 13.579], [-9.122, -4.641, 13.63], [-7.948, 0.008, 13.598], [-5.181, -7.924, 13.638], [-2.468, -0.728, 13.692], [-9.053, -10.26, 13.726], [-3.748, -2.359, 13.848], [-9.862, -7.98, 13.846], [-4.441, -0.075, 13.856], [-3.083, -4.126, 13.966], [-2.402, -6.171, 13.986], [-5.543, -10.244, 14.056], [-5.766, -1.625, 14.14], [-8.218, -2.262, 14.135], [-4.403, -5.654, 14.166], [-11.161, -9.585, 14.129], [-6.875, -6.26, 14.283], [-7.54, -10.798, 15.159], [-9.987, -11.461, 15.14], [-2.21, -2.793, 15.226], [-8.889, -6.795, 15.245], [-4.673, -3.501, 15.218], [-3.307, -7.484, 15.242], [-6.079, -4.897, 15.48], [-7.386, -0.921, 15.46], [-4.722, -8.962, 15.427], [-5.335, -6.981, 15.515], [-6.71, -2.953, 15.474], [-4.048, -10.922, 15.46], [-2.5, -5.089, 15.765], [-3.851, -1.098, 15.708], [-9.184, -9.105, 15.626], [-8.086, -4.41, 15.736], [-1.39, -0.393, 15.705], [-6.755, -8.422, 15.663], [-6.956, -6.29, 16.786], [-8.289, -2.258, 16.762], [-5.624, -10.262, 16.753], [-4.53, -5.595, 16.799], [-5.864, -1.588, 16.777], [-11.171, -9.598, 16.775], [-8.317, -7.808, 17.006], [-1.658, -3.732, 17.046], [-6.999, -11.755, 16.99], [-7.666, -9.722, 17.011], [-8.983, -5.726, 17.076], [-2.331, -1.714, 17.038], [-4.782, -7.906, 17.299], [-6.129, -3.881, 17.314], [-11.448, -11.883, 17.294], [-10.346, -7.219, 17.353], [-3.7, -3.201, 17.331], [-9.026, -11.215, 17.289], [-9.222, -9.088, 18.345], [-2.576, -5.062, 18.352], [-3.908, -1.054, 18.337], [-6.794, -8.407, 18.364], [-8.144, -4.376, 18.378], [-1.453, -0.389, 18.335], [-10.572, -10.588, 18.639], [-3.932, -6.551, 18.611], [-5.295, -2.498, 18.624], [-5.926, -0.5, 18.665], [-3.23, -8.558, 18.651], [-4.604, -4.523, 18.642], [-7.076, -10.707, 18.84], [-8.405, -6.693, 18.867], [-1.752, -2.674, 18.87], [-4.587, -10.056, 18.868], [-5.966, -6.012, 18.89], [-7.317, -1.965, 18.888], [-11.522, -11.872, 20.043], [-4.822, -7.897, 19.874], [-6.195, -3.847, 19.894], [-9.048, -11.195, 19.996], [-10.416, -7.181, 19.979], [-3.767, -3.173, 19.945], [-0.908, -1.309, 20.174], [-6.123, -9.488, 20.138], [-7.516, -5.378, 20.152], [-8.234, -3.218, 20.199], [-5.531, -11.376, 20.168], [-6.874, -7.272, 20.192]]}, "structure_relaxed_in_r2scan": {"lattice_angstrom": [[-8.004, 0.0, 0.0], [-4.002, -12.006, 0.0], [2.937, 0.675, 35.654]], "species": ["Ni", "Ni", "Ni", "Ni", "Ni", "Ni", "Ni", "Ni", "Ni", "Ni", "Ni", "Ni", "B", "B", "B", "B", "B", "B", "Ni", "Ni", "Ni", "Ni", "Ni", "Ni", "Ni", "Ni", "Ni", "B", "Ni", "Ni", "Ni", "P", "P", "P", "Ni", "Ni", "Ni", "Ni", "P", "Ni", "P", "P", "In", "In", "In", "In", "In", "In", "P", "P", "P", "P", "P", "P", "Ga", "Ga", "Ga", "Ga", "Ga", "Ga", "P", "P", "P", "P", "P", "P", "In", "In", "In", "In", "In", "In", "P", "P", "P", "P", "P", "P", "Ga", "Ga", "Ga", "Ga", "Ga", "Ga", "P", "P", "P", "P", "P", "P", "In", "In", "In", "In", "In", "In", "P", "P", "P", "P", "P", "P", "Ga", "Ga", "Ga", "Ga", "Ga", "Ga", "P", "P", "P", "P", "P", "P", "In", "In", "In", "In", "In", "In", "P", "P", "P", "P", "P", "P", "Ga", "Ga", "Ga", "Ga", "Ga", "Ni", "Ga", "Ni", "P", "P", "P", "Ni", "Ni", "P", "P", "Ni", "P", "Ni", "Ni", "P", "Ni", "Ni", "Ni", "B", "Ni", "Ni", "Ni", "Ni", "Ni", "Ni", "B", "B", "B", "B", "B", "B", "Ni", "Ni", "Ni", "Ni", "Ni", "Ni", "Ni", "Ni", "Ni", "Ni", "Ni", "Ni", "B", "B", "B", "B", "B", "B", "Ni", "Ni", "Ni", "Ni", "Ni", "Ni", "Ni", "Ni", "Ni", "Ni", "Ni", "Ni", "B", "B", "B", "B", "B", "B", "Ni", "Ni", "Ni", "Ni", "Ni", "Ni", "Ni", "Ni", "Ni", "Ni", "Ni", "Ni", "B", "B", "B", "B", "B", "B", "Ni", "Ni", "Ni", "Ni", "Ni", "Ni", "Ni", "Ni", "Ni", "Ni", "Ni", "Ni", "B", "B", "B", "B", "B", "B"], "cartesian_positions_angstrom": [[-5.842, -1.476, -15.224], [-4.534, -5.463, -15.206], [-11.165, -9.492, -15.205], [-7.016, -6.174, -15.174], [-5.622, -10.177, -15.163], [-8.348, -2.17, -15.144], [-4.759, -3.322, -14.147], [-3.403, -7.322, -14.147], [-9.982, -11.362, -14.081], [-2.467, -2.512, -14.024], [-9.024, -6.728, -14.028], [-7.561, -10.917, -14.022], [-6.089, -4.877, -13.881], [-5.487, -6.681, -13.87], [-6.783, -2.74, -13.87], [-7.318, -0.904, -13.839], [-4.741, -8.885, -13.849], [-4.028, -10.658, -13.775], [-9.17, -9.076, -13.837], [-2.514, -4.904, -13.805], [-8.067, -4.305, -13.685], [-6.766, -8.314, -13.626], [-1.24, -0.242, -13.569], [-5.602, -1.46, -12.617], [-3.166, -9.257, -12.566], [-4.479, -5.259, -12.51], [-8.234, -2.152, -12.426], [-7.899, -9.617, -12.396], [-7.0, -6.143, -12.401], [-5.662, -10.089, -12.349], [-3.199, -0.864, -12.258], [-3.924, -2.964, -12.202], [-2.709, -6.631, -12.203], [-8.857, -11.384, -12.136], [-4.902, -7.615, -12.156], [-11.261, -11.692, -12.027], [-6.248, -3.721, -11.976], [-9.028, -7.906, -11.672], [-8.231, -4.407, -11.572], [-2.297, -4.149, -11.462], [-1.313, -0.122, -11.331], [-6.868, -8.224, -11.319], [-10.158, -9.811, -10.163], [-5.742, -5.668, -10.107], [-6.267, -1.939, -10.094], [-2.131, -2.212, -9.801], [-9.762, -6.106, -9.718], [-6.011, -10.117, -9.664], [-4.218, -1.961, -8.4], [-8.177, -10.039, -8.393], [-3.91, -5.983, -8.346], [-8.074, -2.003, -8.301], [-3.939, -9.968, -8.284], [-7.704, -6.003, -8.316], [-7.95, -8.032, -7.06], [-7.958, -4.016, -7.008], [-3.989, -7.976, -6.995], [-4.007, -3.957, -7.056], [-8.102, -12.005, -7.048], [-0.048, 0.006, -7.006], [-9.961, -7.99, -5.727], [-1.993, -3.995, -5.737], [-5.985, -8.014, -5.701], [-5.972, -4.0, -5.697], [-10.061, -12.01, -5.694], [-6.074, -12.002, -5.734], [-10.005, -10.005, -4.164], [-2.001, -6.003, -4.164], [-6.003, -10.005, -4.164], [-6.003, -6.003, -4.164], [-6.003, -2.001, -4.164], [-2.001, -2.001, -4.164], [-8.004, -10.005, -2.616], [-8.004, -6.003, -2.616], [-4.002, -10.005, -2.616], [-4.002, -6.003, -2.616], [-4.002, -2.001, -2.616], [-8.004, -2.001, -2.616], [-8.004, -8.004, -1.308], [-8.004, -4.002, -1.308], [-4.002, -8.004, -1.308], [-4.002, -4.002, -1.308], [-8.004, -12.006, -1.308], [0.0, 0.0, -1.308], [-10.005, -8.004, 0.0], [-2.001, -4.002, 0.0], [-6.003, -8.004, 0.0], [-6.003, -4.002, 0.0], [-10.005, -12.006, 0.0], [-6.003, -12.006, 0.0], [-10.005, -10.005, 1.549], [-2.001, -6.003, 1.549], [-6.003, -10.005, 1.549], [-6.003, -6.003, 1.549], [-6.003, -2.001, 1.549], [-2.001, -2.001, 1.549], [-8.004, -10.005, 3.098], [-8.004, -6.003, 3.098], [-4.002, -10.005, 3.098], [-4.002, -6.003, 3.098], [-4.002, -2.001, 3.098], [-8.004, -2.001, 3.098], [-8.004, -8.004, 4.406], [-8.004, -4.002, 4.406], [-4.002, -8.004, 4.406], [-4.002, -4.002, 4.406], [-8.004, -12.006, 4.406], [0.0, 0.0, 4.406], [-10.027, -8.019, 5.684], [-2.001, -3.896, 5.726], [-5.986, -8.043, 5.698], [-5.977, -4.106, 5.702], [-10.011, -11.971, 5.739], [-6.014, -11.976, 5.754], [-9.961, -5.963, 7.133], [-5.93, -2.065, 7.14], [-5.815, -6.107, 7.303], [-2.032, -1.91, 7.384], [-6.061, -9.982, 7.337], [-10.165, -9.957, 7.331], [-7.951, -6.175, 8.607], [-7.862, -2.072, 8.791], [-8.134, -9.861, 8.861], [-3.789, -5.916, 8.863], [-4.119, -1.931, 8.96], [-4.149, -9.729, 8.999], [-7.865, -4.178, 9.796], [-11.609, -11.836, 9.955], [-3.648, -3.919, 10.209], [-8.271, -7.897, 10.277], [-8.429, -11.696, 10.285], [-6.064, -1.476, 10.288], [-3.086, -7.518, 10.565], [-5.432, -10.802, 11.025], [-6.204, -4.765, 11.416], [-9.512, -4.606, 11.4], [-2.198, -0.747, 11.541], [-6.661, -7.003, 11.861], [-9.88, -9.035, 12.082], [-6.326, -9.125, 12.088], [-4.564, -6.362, 12.142], [-4.319, -1.404, 12.172], [-3.671, -10.29, 12.174], [-9.941, -11.626, 12.27], [-9.178, -6.697, 12.352], [-6.89, -1.733, 12.323], [-7.557, -10.9, 12.451], [-4.455, -3.947, 12.431], [-2.28, -2.809, 12.416], [-7.603, -5.424, 12.645], [-7.896, -8.633, 13.541], [-6.608, -3.979, 13.61], [-9.142, -4.627, 13.617], [-7.971, 0.01, 13.607], [-5.2, -7.947, 13.626], [-2.456, -0.731, 13.68], [-9.07, -10.242, 13.764], [-3.755, -2.35, 13.864], [-9.861, -7.989, 13.863], [-4.451, -0.102, 13.875], [-3.096, -4.12, 13.973], [-2.406, -6.159, 13.983], [-5.557, -10.257, 14.085], [-5.787, -1.64, 14.152], [-8.199, -2.263, 14.112], [-4.414, -5.669, 14.17], [-11.164, -9.604, 14.133], [-6.873, -6.287, 14.292], [-7.563, -10.8, 15.168], [-9.998, -11.47, 15.146], [-2.203, -2.796, 15.22], [-8.895, -6.802, 15.238], [-4.663, -3.506, 15.219], [-3.305, -7.492, 15.232], [-6.076, -4.906, 15.489], [-7.382, -0.947, 15.473], [-4.727, -8.96, 15.442], [-5.329, -6.988, 15.524], [-6.714, -2.95, 15.478], [-4.052, -10.922, 15.474], [-2.502, -5.096, 15.759], [-3.847, -1.104, 15.7], [-9.195, -9.1, 15.638], [-8.096, -4.408, 15.728], [-1.392, -0.4, 15.714], [-6.761, -8.426, 15.682], [-6.958, -6.287, 16.787], [-8.286, -2.257, 16.772], [-5.624, -10.271, 16.759], [-4.53, -5.599, 16.807], [-5.852, -1.583, 16.783], [-11.172, -9.602, 16.781], [-8.32, -7.797, 17.022], [-1.651, -3.74, 17.05], [-7.002, -11.756, 17.001], [-7.658, -9.73, 17.022], [-8.982, -5.719, 17.068], [-2.322, -1.726, 17.041], [-4.783, -7.915, 17.299], [-6.13, -3.879, 17.299], [-11.451, -11.889, 17.292], [-10.347, -7.222, 17.348], [-3.694, -3.207, 17.329], [-9.028, -11.217, 17.3], [-9.223, -9.088, 18.348], [-2.569, -5.066, 18.351], [-3.905, -1.058, 18.34], [-6.798, -8.403, 18.37], [-8.135, -4.376, 18.376], [-1.457, -0.392, 18.34], [-10.58, -10.577, 18.639], [-3.934, -6.551, 18.616], [-5.282, -2.511, 18.617], [-5.921, -0.506, 18.659], [-3.238, -8.547, 18.653], [-4.598, -4.532, 18.638], [-7.072, -10.701, 18.853], [-8.412, -6.69, 18.872], [-1.742, -2.677, 18.872], [-4.6, -10.054, 18.872], [-5.969, -6.023, 18.898], [-7.316, -1.969, 18.904], [-11.507, -11.863, 20.032], [-4.815, -7.897, 19.889], [-6.174, -3.852, 19.879], [-9.044, -11.192, 20.007], [-10.416, -7.184, 19.985], [-3.751, -3.178, 19.941], [-0.894, -1.308, 20.172], [-6.129, -9.467, 20.15], [-7.517, -5.366, 20.158], [-8.218, -3.247, 20.196], [-5.521, -11.368, 20.17], [-6.881, -7.288, 20.189]]}}, {"contact_face": "(101)", "contact_strains_percent": [5.2, -4.7], "area_angstrom2": 96.1, "formula": "B40Ga24In24Ni96P55", "electron_barrier_eV": 0.85, "hole_barrier_eV": 0.88, "interface_energy_J_per_m2": 0.78, "rough_electron_barriers_at_the_semiconductors_upper_and_lower_faces_from_the_field_in_its_middle_eV": [0.8, 0.91], "k_mesh": [4, 2, 1], "largest_force_eV_per_angstrom": 0.059, "relaxation_settled": true, "thickest_mixed_layer_angstrom": 1.2, "contact_atoms": 136, "contact_atoms_over_3.6_angstrom_from_the_semiconductors": 75, "structure_from_the_learned_potential": {"lattice_angstrom": [[-8.004, 0.0, 0.0], [-4.002, -12.006, 0.0], [-1.178, -0.96, 36.469]], "species": ["Ni", "Ni", "Ni", "Ni", "Ni", "Ni", "Ni", "Ni", "Ni", "Ni", "Ni", "Ni", "B", "B", "B", "B", "B", "B", "Ni", "Ni", "Ni", "Ni", "Ni", "Ni", "Ni", "Ni", "B", "B", "Ni", "Ni", "B", "Ni", "Ni", "P", "Ni", "Ni", "P", "Ni", "Ni", "Ni", "Ni", "P", "P", "P", "Ni", "P", "P", "In", "In", "In", "In", "In", "In", "P", "P", "P", "P", "P", "P", "Ga", "Ga", "Ga", "Ga", "Ga", "Ga", "P", "P", "P", "P", "P", "P", "In", "In", "In", "In", "In", "In", "P", "P", "P", "P", "P", "P", "Ga", "Ga", "Ga", "Ga", "Ga", "Ga", "P", "P", "P", "P", "P", "P", "In", "In", "In", "In", "In", "In", "P", "P", "P", "P", "P", "P", "Ga", "Ga", "Ga", "Ga", "Ga", "Ga", "P", "P", "P", "P", "P", "P", "In", "In", "In", "In", "In", "In", "P", "P", "P", "P", "P", "P", "Ga", "Ga", "Ga", "Ga", "Ga", "Ga", "Ni", "P", "P", "P", "P", "Ni", "Ni", "P", "Ni", "Ni", "P", "Ni", "Ni", "Ni", "B", "Ni", "Ni", "Ni", "Ni", "Ni", "Ni", "Ni", "Ni", "Ni", "B", "B", "B", "B", "B", "B", "Ni", "Ni", "Ni", "Ni", "Ni", "Ni", "Ni", "Ni", "Ni", "Ni", "Ni", "Ni", "B", "B", "B", "B", "B", "B", "Ni", "Ni", "Ni", "Ni", "Ni", "Ni", "Ni", "Ni", "Ni", "Ni", "Ni", "Ni", "B", "B", "B", "B", "B", "B", "Ni", "Ni", "Ni", "Ni", "Ni", "Ni", "Ni", "Ni", "Ni", "Ni", "Ni", "Ni", "B", "B", "B", "B", "B", "B", "Ni", "Ni", "Ni", "Ni", "Ni", "Ni", "Ni", "Ni", "Ni", "Ni", "Ni", "Ni", "B", "B", "B", "B", "B", "B"], "cartesian_positions_angstrom": [[-9.038, -5.004, -15.794], [-7.049, -11.022, -15.763], [-7.699, -0.992, -15.759], [-10.36, -9.0, -15.767], [-5.675, -6.947, -15.766], [-4.36, -3.009, -15.751], [-11.534, -10.793, -14.764], [-6.868, -8.81, -14.764], [-10.171, -6.833, -14.748], [-8.837, -2.826, -14.703], [-4.181, -0.865, -14.611], [-5.513, -4.791, -14.585], [-7.479, -4.339, -14.573], [-2.811, -2.371, -14.496], [-6.122, -0.267, -14.441], [-8.826, -8.328, -14.462], [-5.483, -10.269, -14.407], [-4.09, -6.237, -14.376], [-7.63, -6.386, -14.245], [-4.322, -8.302, -14.192], [-6.225, -2.434, -14.162], [-2.9, -4.432, -14.159], [-1.75, -0.397, -14.146], [-8.911, -10.452, -14.134], [-7.666, -0.758, -13.192], [-10.309, -8.848, -13.082], [-10.495, -10.922, -12.996], [-5.892, -8.867, -12.997], [-8.826, -4.729, -12.933], [-6.862, -10.611, -12.911], [-4.436, -4.979, -12.848], [-4.234, -2.869, -12.807], [-5.595, -6.747, -12.797], [-7.739, -2.828, -12.638], [-7.849, -8.345, -12.609], [-4.393, -10.254, -12.541], [-3.252, -0.756, -12.468], [-1.841, -2.47, -12.444], [-3.091, -6.512, -12.45], [-5.358, -0.548, -12.427], [-6.28, -4.371, -12.185], [-7.603, -6.259, -12.032], [-2.777, -4.336, -11.768], [-4.329, -8.226, -11.718], [-1.384, -0.186, -11.547], [-9.554, -7.978, -11.264], [-11.107, -11.762, -11.242], [-5.764, -2.28, -10.334], [-6.019, -10.376, -9.993], [-6.047, -5.458, -9.872], [-2.09, -5.916, -9.767], [-1.84, -1.854, -9.753], [-10.089, -9.958, -9.673], [-3.981, -2.037, -8.425], [-7.734, -2.056, -8.409], [-7.953, -10.031, -8.35], [-8.018, -5.924, -8.305], [-4.122, -6.002, -8.295], [-4.145, -9.971, -8.246], [-8.03, -7.989, -7.058], [-7.967, -3.941, -6.988], [-4.095, -8.003, -6.971], [-3.983, -3.974, -7.024], [-7.974, -12.054, -7.044], [0.059, -0.037, -7.054], [-10.038, -8.0, -5.742], [-1.985, -3.992, -5.72], [-6.079, -7.996, -5.692], [-5.969, -3.999, -5.697], [-9.966, -12.008, -5.727], [-5.964, -12.033, -5.741], [-10.005, -10.005, -4.164], [-2.001, -6.003, -4.164], [-6.003, -10.005, -4.164], [-6.003, -6.003, -4.164], [-6.003, -2.001, -4.164], [-2.001, -2.001, -4.164], [-8.004, -10.005, -2.616], [-8.004, -6.003, -2.616], [-4.002, -10.005, -2.616], [-4.002, -6.003, -2.616], [-4.002, -2.001, -2.616], [-8.004, -2.001, -2.616], [-8.004, -8.004, -1.308], [-8.004, -4.002, -1.308], [-4.002, -8.004, -1.308], [-4.002, -4.002, -1.308], [-8.004, -12.006, -1.308], [0.0, 0.0, -1.308], [-10.005, -8.004, 0.0], [-2.001, -4.002, 0.0], [-6.003, -8.004, 0.0], [-6.003, -4.002, 0.0], [-10.005, -12.006, 0.0], [-6.003, -12.006, 0.0], [-10.005, -10.005, 1.549], [-2.001, -6.003, 1.549], [-6.003, -10.005, 1.549], [-6.003, -6.003, 1.549], [-6.003, -2.001, 1.549], [-2.001, -2.001, 1.549], [-8.004, -10.005, 3.098], [-8.004, -6.003, 3.098], [-4.002, -10.005, 3.098], [-4.002, -6.003, 3.098], [-4.002, -2.001, 3.098], [-8.004, -2.001, 3.098], [-8.004, -8.004, 4.406], [-8.004, -4.002, 4.406], [-4.002, -8.004, 4.406], [-4.002, -4.002, 4.406], [-8.004, -12.006, 4.406], [0.0, 0.0, 4.406], [-10.01, -8.01, 5.656], [-1.958, -3.95, 5.763], [-5.98, -7.976, 5.69], [-6.023, -3.95, 5.757], [-10.056, -12.113, 5.747], [-5.998, -12.021, 5.702], [-10.184, -10.028, 7.132], [-9.844, -6.032, 7.194], [-6.03, -9.993, 7.192], [-5.769, -5.969, 7.234], [-1.983, -1.928, 7.375], [-6.202, -2.04, 7.486], [-8.141, -10.258, 8.541], [-7.785, -6.49, 8.664], [-3.769, -5.85, 8.793], [-4.049, -2.178, 8.851], [-4.078, -9.815, 8.816], [-8.168, -1.783, 9.208], [-4.145, -0.14, 9.92], [-8.031, -8.465, 9.99], [-3.814, -7.823, 10.052], [-3.423, -3.997, 10.355], [-3.966, -11.631, 10.357], [-8.254, -5.105, 10.396], [-8.844, -2.947, 11.008], [-9.829, -7.679, 11.48], [-6.602, -9.657, 11.563], [-5.396, -5.832, 11.621], [-9.786, -11.375, 11.709], [-7.569, -11.645, 12.107], [-11.082, -9.621, 12.117], [-2.043, -1.315, 12.146], [-5.026, -3.767, 12.163], [-9.684, -5.596, 12.146], [-7.026, -2.907, 12.19], [-3.991, -7.327, 12.422], [-8.697, -9.368, 12.449], [-5.164, -11.204, 12.433], [-5.0, -9.039, 12.552], [-2.704, -3.368, 12.548], [-7.21, -5.111, 12.563], [-5.784, -1.26, 12.725], [-8.59, -3.5, 13.678], [-11.152, -11.562, 13.73], [-9.827, -7.562, 13.726], [-3.709, -1.55, 13.758], [-6.57, -9.537, 13.768], [-5.139, -5.656, 13.805], [-8.688, -5.683, 13.939], [-5.344, -7.721, 14.007], [-4.023, -3.679, 14.033], [-10.016, -9.642, 14.082], [-7.279, -1.596, 14.094], [-6.678, -11.648, 14.123], [-1.239, -1.113, 14.22], [-7.269, -7.142, 14.226], [-8.628, -11.138, 14.287], [-3.969, -9.166, 14.322], [-5.972, -3.152, 14.329], [-2.63, -5.134, 14.325], [-7.156, -4.985, 15.289], [-5.118, -10.978, 15.329], [-8.448, -8.948, 15.332], [-2.418, -2.944, 15.348], [-3.778, -6.977, 15.34], [-5.73, -0.952, 15.364], [-7.716, -0.442, 15.59], [-4.392, -2.482, 15.587], [-9.092, -4.464, 15.564], [-5.782, -6.506, 15.576], [-10.406, -8.448, 15.601], [-7.101, -10.475, 15.618], [-7.946, -2.572, 15.83], [-4.623, -4.58, 15.862], [-9.275, -6.574, 15.831], [-5.956, -8.586, 15.864], [-10.609, -10.576, 15.867], [-3.267, -0.574, 15.896], [-5.931, -2.954, 16.974], [-2.595, -4.962, 16.962], [-7.276, -6.972, 16.967], [-3.932, -8.968, 16.971], [-8.608, -10.968, 16.983], [-1.238, -0.957, 16.971], [-1.458, -3.046, 17.224], [-6.145, -5.065, 17.192], [-2.797, -7.064, 17.202], [-7.471, -9.071, 17.225], [-4.132, -11.07, 17.226], [-4.793, -1.056, 17.258], [-8.094, -4.542, 17.466], [-4.773, -6.548, 17.479], [-9.429, -8.552, 17.495], [-6.094, -10.558, 17.497], [-6.756, -0.548, 17.502], [-3.427, -2.55, 17.498], [-7.89, -2.378, 18.558], [-4.563, -4.376, 18.544], [-9.23, -6.374, 18.524], [-5.897, -8.38, 18.548], [-10.57, -10.379, 18.548], [-3.217, -0.379, 18.562], [-1.852, -1.87, 18.819], [-6.519, -3.864, 18.804], [-3.198, -5.864, 18.801], [-7.858, -7.855, 18.833], [-4.531, -9.868, 18.814], [-9.192, -11.866, 18.837], [-2.048, -3.961, 19.063], [-6.717, -5.946, 19.054], [-3.401, -7.947, 19.06], [-8.054, -9.972, 19.069], [-0.728, 0.043, 19.081], [-5.386, -1.968, 19.087], [-8.03, -4.345, 20.181], [-4.718, -6.334, 20.194], [-9.392, -8.37, 20.158], [-6.044, -10.336, 20.194], [-6.714, -0.367, 20.201], [-3.369, -2.358, 20.202], [-3.575, -4.467, 20.424], [-8.232, -6.452, 20.402], [-4.894, -8.422, 20.446], [-9.592, -10.49, 20.415], [-2.262, -0.447, 20.465], [-6.903, -2.457, 20.459]]}, "structure_relaxed_in_r2scan": {"lattice_angstrom": [[-8.004, 0.0, 0.0], [-4.002, -12.006, 0.0], [-1.206, -1.014, 36.453]], "species": ["Ni", "Ni", "Ni", "Ni", "Ni", "Ni", "Ni", "Ni", "Ni", "Ni", "Ni", "Ni", "B", "B", "B", "B", "B", "B", "Ni", "Ni", "Ni", "Ni", "Ni", "Ni", "Ni", "Ni", "B", "B", "Ni", "Ni", "B", "Ni", "Ni", "P", "Ni", "Ni", "P", "Ni", "Ni", "Ni", "Ni", "P", "P", "P", "Ni", "P", "P", "In", "In", "In", "In", "In", "In", "P", "P", "P", "P", "P", "P", "Ga", "Ga", "Ga", "Ga", "Ga", "Ga", "P", "P", "P", "P", "P", "P", "In", "In", "In", "In", "In", "In", "P", "P", "P", "P", "P", "P", "Ga", "Ga", "Ga", "Ga", "Ga", "Ga", "P", "P", "P", "P", "P", "P", "In", "In", "In", "In", "In", "In", "P", "P", "P", "P", "P", "P", "Ga", "Ga", "Ga", "Ga", "Ga", "Ga", "P", "P", "P", "P", "P", "P", "In", "In", "In", "In", "In", "In", "P", "P", "P", "P", "P", "P", "Ga", "Ga", "Ga", "Ga", "Ga", "Ga", "Ni", "P", "P", "P", "P", "Ni", "Ni", "P", "Ni", "Ni", "P", "Ni", "Ni", "Ni", "B", "Ni", "Ni", "Ni", "Ni", "Ni", "Ni", "Ni", "Ni", "Ni", "B", "B", "B", "B", "B", "B", "Ni", "Ni", "Ni", "Ni", "Ni", "Ni", "Ni", "Ni", "Ni", "Ni", "Ni", "Ni", "B", "B", "B", "B", "B", "B", "Ni", "Ni", "Ni", "Ni", "Ni", "Ni", "Ni", "Ni", "Ni", "Ni", "Ni", "Ni", "B", "B", "B", "B", "B", "B", "Ni", "Ni", "Ni", "Ni", "Ni", "Ni", "Ni", "Ni", "Ni", "Ni", "Ni", "Ni", "B", "B", "B", "B", "B", "B", "Ni", "Ni", "Ni", "Ni", "Ni", "Ni", "Ni", "Ni", "Ni", "Ni", "Ni", "Ni", "B", "B", "B", "B", "B", "B"], "cartesian_positions_angstrom": [[-9.026, -4.996, -15.788], [-7.036, -11.0, -15.753], [-7.685, -0.979, -15.748], [-10.353, -8.982, -15.757], [-5.672, -6.934, -15.76], [-4.346, -2.996, -15.749], [-11.54, -10.782, -14.758], [-6.866, -8.797, -14.745], [-10.162, -6.814, -14.738], [-8.837, -2.818, -14.721], [-4.179, -0.843, -14.632], [-5.505, -4.789, -14.577], [-7.474, -4.32, -14.566], [-2.81, -2.322, -14.484], [-6.12, -0.256, -14.436], [-8.826, -8.312, -14.461], [-5.489, -10.248, -14.408], [-4.089, -6.228, -14.401], [-7.616, -6.38, -14.235], [-4.325, -8.286, -14.179], [-6.216, -2.424, -14.184], [-2.901, -4.386, -14.151], [-1.73, -0.371, -14.148], [-8.925, -10.44, -14.134], [-7.655, -0.76, -13.18], [-10.306, -8.84, -13.068], [-10.501, -10.933, -12.987], [-5.89, -8.868, -12.966], [-8.853, -4.748, -12.935], [-6.889, -10.607, -12.893], [-4.448, -4.954, -12.833], [-4.251, -2.862, -12.769], [-5.591, -6.727, -12.771], [-7.758, -2.854, -12.704], [-7.844, -8.318, -12.575], [-4.404, -10.284, -12.557], [-3.234, -0.762, -12.482], [-1.856, -2.486, -12.465], [-3.107, -6.482, -12.484], [-5.337, -0.538, -12.425], [-6.278, -4.341, -12.155], [-7.603, -6.238, -12.02], [-2.799, -4.343, -11.752], [-4.273, -8.24, -11.76], [-1.376, -0.229, -11.526], [-9.556, -8.028, -11.216], [-11.116, -11.76, -11.232], [-5.748, -2.278, -10.361], [-6.064, -10.365, -10.072], [-6.026, -5.457, -9.872], [-2.071, -5.941, -9.778], [-1.844, -1.858, -9.738], [-10.13, -9.966, -9.639], [-3.992, -2.054, -8.415], [-7.718, -2.062, -8.418], [-7.97, -10.045, -8.367], [-8.001, -5.939, -8.315], [-4.102, -6.016, -8.306], [-4.197, -9.986, -8.26], [-8.03, -8.007, -7.067], [-7.955, -3.952, -6.997], [-4.099, -8.017, -6.981], [-3.977, -3.99, -7.024], [-7.979, -12.059, -7.056], [0.042, -0.049, -7.066], [-10.042, -8.003, -5.743], [-1.976, -3.993, -5.718], [-6.079, -7.996, -5.69], [-5.963, -4.003, -5.691], [-9.976, -12.008, -5.73], [-5.975, -12.035, -5.735], [-10.005, -10.005, -4.164], [-2.001, -6.003, -4.164], [-6.003, -10.005, -4.164], [-6.003, -6.003, -4.164], [-6.003, -2.001, -4.164], [-2.001, -2.001, -4.164], [-8.004, -10.005, -2.616], [-8.004, -6.003, -2.616], [-4.002, -10.005, -2.616], [-4.002, -6.003, -2.616], [-4.002, -2.001, -2.616], [-8.004, -2.001, -2.616], [-8.004, -8.004, -1.308], [-8.004, -4.002, -1.308], [-4.002, -8.004, -1.308], [-4.002, -4.002, -1.308], [-8.004, -12.006, -1.308], [0.0, 0.0, -1.308], [-10.005, -8.004, 0.0], [-2.001, -4.002, 0.0], [-6.003, -8.004, 0.0], [-6.003, -4.002, 0.0], [-10.005, -12.006, 0.0], [-6.003, -12.006, 0.0], [-10.005, -10.005, 1.549], [-2.001, -6.003, 1.549], [-6.003, -10.005, 1.549], [-6.003, -6.003, 1.549], [-6.003, -2.001, 1.549], [-2.001, -2.001, 1.549], [-8.004, -10.005, 3.098], [-8.004, -6.003, 3.098], [-4.002, -10.005, 3.098], [-4.002, -6.003, 3.098], [-4.002, -2.001, 3.098], [-8.004, -2.001, 3.098], [-8.004, -8.004, 4.406], [-8.004, -4.002, 4.406], [-4.002, -8.004, 4.406], [-4.002, -4.002, 4.406], [-8.004, -12.006, 4.406], [0.0, 0.0, 4.406], [-10.01, -8.009, 5.658], [-1.954, -3.949, 5.764], [-5.978, -7.974, 5.688], [-6.023, -3.948, 5.758], [-10.053, -12.118, 5.744], [-5.995, -12.025, 5.708], [-10.184, -10.035, 7.129], [-9.834, -6.034, 7.202], [-6.026, -9.991, 7.192], [-5.755, -5.969, 7.233], [-1.973, -1.931, 7.391], [-6.2, -2.043, 7.496], [-8.14, -10.248, 8.55], [-7.773, -6.484, 8.666], [-3.758, -5.846, 8.797], [-4.041, -2.17, 8.859], [-4.073, -9.83, 8.81], [-8.155, -1.801, 9.225], [-4.133, -0.131, 9.932], [-8.046, -8.45, 9.997], [-3.791, -7.83, 10.037], [-3.479, -3.999, 10.37], [-3.949, -11.637, 10.38], [-8.199, -5.099, 10.412], [-8.835, -2.956, 11.03], [-9.836, -7.646, 11.48], [-6.573, -9.633, 11.547], [-5.409, -5.787, 11.628], [-9.764, -11.316, 11.734], [-7.542, -11.614, 12.114], [-11.074, -9.588, 12.126], [-2.049, -1.307, 12.174], [-5.032, -3.737, 12.204], [-9.646, -5.562, 12.171], [-7.023, -2.842, 12.226], [-4.002, -7.293, 12.396], [-8.681, -9.347, 12.416], [-5.153, -11.186, 12.436], [-4.997, -9.008, 12.565], [-2.712, -3.376, 12.555], [-7.203, -5.062, 12.591], [-5.778, -1.195, 12.736], [-8.588, -3.492, 13.696], [-11.154, -11.514, 13.758], [-9.839, -7.541, 13.719], [-3.707, -1.539, 13.754], [-6.559, -9.54, 13.765], [-5.134, -5.64, 13.819], [-8.686, -5.663, 13.984], [-5.333, -7.711, 14.025], [-4.006, -3.657, 14.065], [-10.002, -9.628, 14.08], [-7.283, -1.574, 14.107], [-6.658, -11.635, 14.137], [-1.243, -1.093, 14.233], [-7.271, -7.126, 14.2], [-8.612, -11.116, 14.283], [-3.963, -9.142, 14.327], [-5.949, -3.122, 14.343], [-2.624, -5.113, 14.34], [-7.143, -4.976, 15.298], [-5.111, -10.955, 15.347], [-8.45, -8.933, 15.332], [-2.428, -2.931, 15.354], [-3.773, -6.964, 15.347], [-5.737, -0.927, 15.358], [-7.715, -0.415, 15.611], [-4.39, -2.434, 15.619], [-9.082, -4.441, 15.585], [-5.777, -6.49, 15.592], [-10.4, -8.426, 15.612], [-7.095, -10.44, 15.627], [-7.934, -2.558, 15.83], [-4.623, -4.568, 15.876], [-9.271, -6.57, 15.831], [-5.947, -8.562, 15.854], [-10.608, -10.553, 15.878], [-3.256, -0.553, 15.891], [-5.939, -2.951, 16.974], [-2.597, -4.969, 16.96], [-7.281, -6.977, 16.963], [-3.947, -8.969, 16.976], [-8.613, -10.975, 16.979], [-1.244, -0.965, 16.968], [-1.461, -3.075, 17.214], [-6.149, -5.078, 17.205], [-2.804, -7.085, 17.208], [-7.477, -9.09, 17.221], [-4.134, -11.082, 17.238], [-4.798, -1.087, 17.241], [-8.09, -4.55, 17.472], [-4.774, -6.556, 17.482], [-9.434, -8.563, 17.497], [-6.098, -10.564, 17.5], [-6.756, -0.551, 17.502], [-3.422, -2.557, 17.506], [-7.905, -2.389, 18.557], [-4.58, -4.383, 18.532], [-9.244, -6.383, 18.516], [-5.916, -8.392, 18.54], [-10.587, -10.388, 18.546], [-3.236, -0.39, 18.552], [-1.861, -1.866, 18.822], [-6.526, -3.866, 18.799], [-3.207, -5.855, 18.803], [-7.873, -7.86, 18.819], [-4.541, -9.863, 18.82], [-9.204, -11.855, 18.837], [-2.055, -3.975, 19.061], [-6.722, -5.975, 19.056], [-3.403, -7.954, 19.059], [-8.064, -9.986, 19.066], [-0.736, 0.029, 19.075], [-5.392, -1.973, 19.084], [-8.047, -4.393, 20.165], [-4.742, -6.372, 20.194], [-9.405, -8.403, 20.155], [-6.066, -10.37, 20.194], [-6.738, -0.392, 20.189], [-3.388, -2.393, 20.196], [-3.593, -4.531, 20.388], [-8.256, -6.505, 20.377], [-4.915, -8.478, 20.436], [-9.611, -10.534, 20.412], [-2.278, -0.503, 20.438], [-6.912, -2.497, 20.433]]}}], "notes_on_the_results": {"notes": ["in cells 1, 2 and 3 the two interfaces together are rich in the semiconductor's anions, as the search could choose among a face's endings and add atoms; a real contact with fewer to draw on could have another barrier", "in 1 of its 3 cells the two crystals have mixed, so the interface isn't abrupt: the barrier there is that of the mixed layer found, and not of the contact's own crystal and face, and the interface energy includes the heat of that reaction, as far as this thin cell and short search let it go", "the search could add or remove atoms at the chemical potentials given, as if from a reservoir, and the interface energy includes what that gained; had the two crystals been their only source, with pure elements left over or the alloy's proportions shifted, the same cells would give 1.35 J/m², or less if those elements reacted in turn", "along (001) this ordered alloy is a stack of pure planes, and the search tried only three of each face's four endings, so which parent compound's layer meets the contact, and a surplus of up to a plane, may come from that limit or from only a slight preference"]}, "run_times": ["structure search with the learned potential PET-MAD, 3 runs (234 to 239 atoms): 1,399 to 1,529 s each on 16 vCPUs (AMD EPYC).", "r²SCAN relaxation in our DFT code, 3 runs (234 to 239 atoms): 296 to 529 s each on 16 vCPUs (AMD EPYC, Intel Xeon).", "r²SCAN single point in our DFT code (237 atoms): 778 s on 60 vCPUs (AMD EPYC).", "r²SCAN single point in our DFT code, 2 runs (234 to 239 atoms): 202 to 327 s each on 60 vCPUs (AMD EPYC)."]}